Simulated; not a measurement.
{"formula": "SrMg2PtAu", "space_group": "I4mm", "property": "surface energy and work function", "of": {"face": "(0 0 1)", "terminations": ["Sr, with Pt at 1.34 Å beneath it as cut", "Au, with 2 Mg at 1.75 Å beneath it as cut"]}, "method": {"name": "r²SCAN on a slab", "program": "dft", "known_error": "In our r²SCAN tests, work functions were 0.2 eV too low on average and up to 0.7 (37 faces of 16 crystals), and five elements' mean surface energies within 21% of measurement; compounds' are untested."}, "notes": ["The surface stress is rough: in our test on one face of a metal, it went from 0.8 to 1.9 N/m with the mesh and the thickness.", "The cut breaks 21.4 Sr–Au (3.36 Å), 21.4 Sr–Mg (3.82 Å) and 5.4 Pt–Au (2.74 Å) bonds per nm², for the two new faces together.", "The slab's two sides differ, so its energy and stress are their means, and any pair of numbers is in the order of the terminations.", "The slab is bare and stoichiometric. A learned potential (PET-OMat) chose its cut and starting positions, from which r²SCAN relaxed it, with its middle held. A reconstruction may have been missed, and no other thickness was tried.", "The values leave out spin–orbit coupling."], "values": {"mean_surface_energy_J_per_m2": 0.92, "work_function_eV": [2.45, 4.08], "mean_tensile_surface_stress_averaged_over_directions_N_per_m": 0.4, "outer_atoms_move_out_from_slab_middle_A": [{"Sr": -0.13}, {"Au": -0.15}]}, "structure": {"cell": {"a": 4.319, "c": 12.112}, "sites": [["Sr", "2a", 0, 0, 0], ["Mg", "4b", 0, 0.5, 0.2403], ["Pt", "2a", 0, 0, 0.6106], ["Au", "2a", 0, 0, 0.3845]], "relaxed_in": "r²SCAN", "starting_structure": "a calculated one from the Open Quantum Materials Database", "slab": {"atoms": 15, "thickness_A": 18.2, "surface_cell": {"a": 4.32, "b": 4.32, "gamma": 90.0}}}, "ground_state": {"method": "r²SCAN", "program": "dft", "energy_above_hull_meV_per_atom": 10, "magnetic_order": "none"}, "notes_on_the_results": {"notes": ["Another cut of this face gives 0.93 J/m², as the mean of its two sides."]}, "run_times": {"this_property": ["The learned potential PET-OMat, first guess at the structure, which DFT may not use (5 atoms): 11 s on 4 vCPUs (AMD EPYC).", "The learned potential PET-OMat, screening and relaxations of candidate slabs, 3 runs (at most 112 atoms): from 29 s (1 face) to 1.8 min (12 faces) on 16 vCPUs, summing to 3.0 min.", "r²SCAN relaxation in a fixed cell, 5 runs (cell with vacuum): from 12 s (15 atoms, 81 k-points, 4 steps) to 2.7 min (40 atoms, 27 k-points, 5 steps) on 16 vCPUs, summing to 6.1 min.", "r²SCAN single point, 7 runs: from 12 s (15 atoms, 169 k-points, cell with vacuum) to 75 s (20 atoms, 104 k-points, cell with vacuum) on 16 vCPUs, summing to 5.1 min.", "r²SCAN single point, 3 runs (5 atoms): from 80 s (1,859 k-points) to 2.4 min (1,716 k-points) on 4 vCPUs (Intel Xeon), summing to 6.0 min.", "Together these used 4.2 vCPU-hours.", "These runs were for 5 cuts of its faces together."]}}